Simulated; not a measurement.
{"formula": "Sm2O3", "space_group": "C2/m", "property": "an insulator's band gap by Slater's half-occupation idea, a semilocal stand-in for GW", "method": {"name": "the DFT-1/2 method, starting from the crystal as relaxed in r²SCAN", "program": "VASP 6.6.1; Quantum ESPRESSO 7.5 for the free atoms' tabulated potentials", "run_in": "PBEsol-1/2", "in_general": "Ferreira, Marques and Teles's method (2008) adds to PBEsol the change in an atom's potential on losing half an electron, cut off to give the widest gap. It is self-consistent, without spin–orbit coupling. Against Tran and Blaha's measured gaps (2017), ours average 0.3 eV too wide for 32 semiconductors (at worst 1.0), and too narrow for five wide-gap oxides (0.5), seven wide-gap halides (1.0), and copper(I) oxide and halides (0.9). Quantum ESPRESSO's atomic code gives that change in the potential, and VASP the levels. Our own scripts trim the change, add it to the PAW data, choose the shells and radii, and find the band edges.", "caveats": ["Its base functional and its rule for d shells were kept here partly because the alternatives overshot measured gaps further, and this crystal may have been among those compared.", "Our PAW files hold the 4f electrons of Sm in the core, as those of a trivalent ion, so its 4f moments and levels are left out unless a method treats that shell by name."]}, "values": {"band_gap_in_PBEsol-1/2_in_eV": 6.03, "excess_of_the_least_direct_gap_over_the_band_gap_in_PBEsol-1/2_in_eV": 0.12}, "structure": {"cell": {"a": 14.233, "b": 3.614, "c": 8.856, "beta": 99.92}, "sites": [["Sm", "4i", 0.1348, 0, 0.4879], ["Sm", "4i", 0.1904, 0, 0.1377], ["Sm", "4i", 0.4663, 0, 0.188], ["O", "2a", 0, 0, 0], ["O", "4i", 0.027, 0, 0.6558], ["O", "4i", 0.2963, 0, 0.3744], ["O", "4i", 0.3248, 0, 0.0279], ["O", "4i", 0.3712, 0, 0.7155]], "relaxed_in": "r²SCAN", "starting_structure": "a measured one from the Crystallography Open Database"}, "notes_on_the_results": {"notes": ["Band gap in PBEsol-1/2, by VASP, on the structure that r²SCAN gave: 6.03 eV, indirect, from a point near k = (0.95, 0.42, −0.47) to the zone-boundary point k = (1, 0, 0). The least direct gap is 6.15 eV, at the zone-boundary point k = (1, 0, 0). Here k is in the reciprocal axes of the conventional cell.", "In plain PBEsol, the valence top's projection on the atoms' orbitals is 94% O p. Half an electron was taken from O 2p.", "The radius was scanned on a coarser k-mesh, where plain PBEsol gives a gap of 3.71 eV. With O 2p's potential cut off at 1.45, 1.70 and 1.98 Å, the gap is 5.96, 6.03 and 5.51 eV, so 1.60 Å was taken, at the peak of a curve through those.", "With the correction, the projection is 92% O p at the valence top, and 80% Sm d and 13% O p at the conduction bottom.", "Band gap in r²SCAN itself, by our DFT code in the ground state: 4.28 eV, indirect, from Γ to the zone-boundary point k = (1, 0, 0)."]}, "run_times": {"this_calculation": ["VASP, PBEsol-1/2 ground state and band-edge search, with the coarser runs that choose the correction (15 atoms, 60 k-points): 3.0 min on 16 vCPUs (Intel Xeon)."]}}